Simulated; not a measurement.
{"formula": "Ba4NiAu", "space_group": "C2/c", "property": "orbital make-up of the electronic states", "method": {"name": "r²SCAN, with Löwdin's projections of the states", "program": "our DFT code", "known_error": "In our tests on 61 crystals, our DFT code and VASP agreed within 0.05 eV on a centre and 1 point on a share nine times in ten, but another choice of orbitals often changes a share by 10 to 60% of itself, and typically moves a centre by 0.1 eV, or by 0.3 for an early metal's d and 0.7 for a metal's p."}, "notes": ["Our DFT code projects the states on free atoms' orbitals, made orthogonal by Löwdin's method, and our own script averages over energy, so counts and shares are approximate.", "A shell's centre is the mean energy of the middle 80% of its filled states, over all its element's atoms, and its marks are the means around their 10% and 90% points. Its count includes its share of the bonds, so a formally empty shell has one too.", "Energies are from the Fermi level, and states are counted down to −12 eV, or −17 for Ba 5p. A shell may have gaps between its marks, so its centre is a mean and needn't be a level. Weight in a distant band can pull a mark far out, and the centre too.", "Densities of states are of both spins, and are converged to about 5%, except beside narrow peaks and in dips. Those at the Fermi level are averaged over about 0.1 eV, so beside a steep edge they take in its tail.", "The rest of the states lies in shells that aren't named, such as most elements' outer s, or in no orbital, as between the atoms. Most metals' empty p shells aren't projected on, so their neighbours' counts and shares take in part of that weight.", "The empty d shell of Ba is projected on for the shares, and not for the counts.", "The d shell of Ba is wide enough to take in part of the neighbours' states, so its weight at the Fermi level can be too high.", "These states are calculated without spin–orbit coupling, which would split Au 5d and Ba 5p."], "caution": "The crystal's structure or ground state is in some doubt; see the notes after the results.", "values": {"filled_shells": {"Ba 5p": {"electrons_per_atom": 6.0, "centre_eV": -14.42, "lower_mark_eV": -14.8, "upper_mark_eV": -14.1}, "Ni 3d": {"electrons_per_atom": 9.2, "centre_eV": -1.49, "lower_mark_eV": -1.6, "upper_mark_eV": -1.3}, "Au 5d": {"electrons_per_atom": 9.8, "centre_eV": -4.7, "lower_mark_eV": -4.8, "upper_mark_eV": -4.6}}, "states_at_the_fermi_level_per_eV_per_atom": 0.85, "mean_states_per_eV_per_atom_in_ranges_from_the_fermi_level": {"−1.5 to 0 eV": 1.08, "−0.3 to 0 eV": 0.62, "0 to 0.3 eV": 1.07, "0 to 1.5 eV": 1.24}, "shares_at_the_fermi_level_percent": {"Ba 5d": 75, "Ni 3d": 3, "Au 5d": 1, "the rest": 22}, "states_at_the_fermi_level_per_eV_per_atom_of_its_element": {"Ba 5d": 0.95, "Ni 3d": 0.15, "Au 5d": 0.03}}, "structure": {"cell": {"a": 10.016, "b": 15.869, "c": 7.815, "beta": 128.36}, "sites": [["Ba", "8f", 0.1721, 0.2249, 0.1754], ["Ba", "8f", 0.2547, 0.4767, 0.246], ["Ni", "4e", 0, 0.1009, 0.25], ["Au", "4e", 0, 0.6261, 0.25]], "relaxed_in": "r²SCAN", "starting_structure": "a calculated one from the Alexandria database"}, "ground_state": {"method": "r²SCAN", "program": "our DFT code", "energy_above_hull_meV_per_atom": 88, "magnetic_order": "none"}, "notes_on_the_results": {"notes": ["Within 1.5 eV of the Fermi level the density of states, per eV and atom and averaged over about 0.1 eV, is highest (4.36) at the lower end of that range. Within 1.5 eV of the Fermi level it is lowest (0.29) at −1.15 eV.", "The remaining notes are on the crystal's structure and ground state.", "The crystal's relaxation moved far from the starting structure."]}, "run_times": {"this_property": ["Our DFT code, r²SCAN single point with density of states, 2 runs (12 atoms, 5×5×5 k-mesh, 10×10×10 k-mesh for the density of states): 86 s to 1.7 min each on 16 vCPUs (AMD EPYC).", "Of these, the runs added for the analysis of the shells (methods run: r²SCAN) used 23 vCPU-minutes.", "Of these, the runs added for the analysis of the Fermi level (methods run: r²SCAN) used 27 vCPU-minutes.", "A calculation may also rest on runs that weren't added for it."]}}